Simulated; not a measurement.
{"formula": "RuSe2", "space_group": "Pa-3", "property": "Bader charges", "method": {"name": "r²SCAN, with Bader's analysis of the density", "program": "our DFT code", "known_error": "In our tests on over 100 crystals, our DFT code's and VASP's mean charges of an element differed by 0.01 e in the median, and by about 0.3 e at most, in perchlorates, where our DFT code's match a calculation with all the electrons."}, "notes": ["A Bader charge is not an oxidation state: in a salt it's usually smaller, and in an alloy it also counts how the atoms share the space.", "Our own script averages the atoms' charges, and gives any maximum of the density on a bond between two like atoms of a non-metal or metalloid to those atoms."], "values": {"mean_charges_e": {"Ru": 0.41, "Se": -0.2}, "mean_basin_volumes_Å3": {"Ru": 15.4, "Se": 18.9}}, "structure": {"cell": {"a": 5.971}, "sites": [["Ru", "4a", 0, 0, 0], ["Se", "8c", 0.3803, 0.3803, 0.3803]], "relaxed_in": "r²SCAN", "starting_structure": "a measured one from the Crystallography Open Database"}, "ground_state": {"method": "r²SCAN", "program": "our DFT code", "energy_above_hull_meV_per_atom": 0, "magnetic_order": "none"}, "notes_on_the_results": {"notes": ["The remaining notes are on the crystal's structure and ground state.", "At its size, the gap in r²SCAN is typically 20 to 40% too narrow, by our tests, and can be under half the real one."]}, "run_times": {"this_property": ["Our DFT code, r²SCAN single point with Bader charges (12 atoms, 250 k-points): 22 s on 4 vCPUs (AMD EPYC)."]}}